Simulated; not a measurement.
{"formula": "LiAl2SbO6", "space_group": "R3", "property": "effective masses", "method": {"name": "r²SCAN without spin–orbit coupling or phonons, as the bare bands' conductivity masses, averaged over each edge's carriers at 300 K", "program": "The DFT code and BoltzTraP2 26.3.1", "known_error": "We have no test on bands as narrow as its holes', whose masses depend strongly on the functional, and whose real carriers often hop as small polarons, while in our tests the electrons' masses of 12 semiconductors were 8% off HSE06's."}, "notes": ["A carrier's mass is the harmonic mean over directions.", "The distance to the next band is the least at one k-point, among the states within 0.1 eV of the edge.", "Coordinates of k are in the reciprocal axes of the conventional cell.", "The remaining notes are on the crystal's structure and ground state.", "The gap in r²SCAN is typically 20 to 30% too narrow, by our tests."], "structure": {"cell": {"a": 4.957, "c": 13.417}, "sites": [["Li", "3a", 0, 0, 0], ["Al", "3a", 0, 0, 0.217], ["Al", "3a", 0, 0, 0.7165], ["Sb", "3a", 0, 0, 0.5143], ["O", "9b", 0.0316, 0.3443, 0.7867], ["O", "9b", 0.058, 0.7057, 0.2829]], "relaxed_in": "r²SCAN", "starting_structure": "a calculated one from the Alexandria database"}, "values": {"electron_mass_mₑ": 0.48, "electron_masses_by_direction_mₑ": {"in the ab plane": 0.45, "along c": 0.53}, "electron_density_of_states_mass_mₑ": 0.47, "effective_density_of_conduction_states_at_300_K_per_cm3": 8e+18, "conduction_bottom_at": "Γ", "distance_to_the_next_conduction_band_eV": 4.93, "hole_mass_mₑ": 4.1, "hole_masses_by_direction_mₑ": {"in the ab plane": 4.1, "along c": 4.2}, "hole_density_of_states_mass_mₑ": 13, "effective_density_of_valence_states_at_300_K_per_cm3": 1.2e+21, "valence_top_at": "near k = (0.17, 0.11, 0.07)", "distance_to_the_next_valence_band_eV": 0.0}, "ground_state": {"method": "r²SCAN", "program": "dft", "energy_above_hull_meV_per_atom": 71, "magnetic_order": "none"}, "run_times": {"this_property": ["r²SCAN single point with band energies, 2 runs (10 atoms, 100 k-points): 7 s (bands at 1 k-point) and 32 s (bands at 112 k-points) on 4 vCPUs (Intel Xeon).", "r²SCAN single point with band energies, 4 runs (10 atoms, 100 k-points): from 6 s (bands at 287 k-points) to 14 s (bands at 267 k-points) on 16 vCPUs, summing to 38 s.", "BoltzTraP2, band interpolation and Boltzmann transport (10 atoms, 6 bands, 630 irreducible k-points): 15 s on 4 vCPUs (AMD EPYC).", "Together these used 14 vCPU-minutes."]}}